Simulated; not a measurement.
{"formula": "K2TlNpCl6", "space_group": "P2_1/c", "property": "refractive index and optical absorption", "method": {"name": "r²SCAN+rVV10 by independent particles, moved to HSE06's gap, without excitons, local fields, phonons or spin–orbit coupling", "program": "dft", "known_error": "We have no test on magnets, and in our tests on 54 other crystals with direct gaps over 1.2 eV, it missed the refractive index measured below the gap by 3% on average."}, "notes": ["In a magnet one shift for all transitions is crude, and those within an ion's own shell, which colour many such crystals, are missing. With Tl and Np, spin–orbit coupling could lower the edge by anything from almost nothing to about 1.2 eV, and no value from this spectrum is corrected for that. If p, d or f levels of Tl and Np form a band edge, spin–orbit coupling mixes them, which can brighten a weak or forbidden transition, though not one that parity forbids, and can shrink the spread between polarisations. r²SCAN+rVV10 misplaces the f levels of Np, so the transitions from or to them are unreliable.", "Spin–orbit coupling, which is left out, splits a partly filled f shell, and may change the gap and this spectrum markedly.", "The onsets share the error of HSE06's gap. We have no test on such magnets, and in our tests on four magnetic dioxides of actinides HSE06 missed the measured gap by 0.3 eV on average.", "Coordinates of k are in the reciprocal axes of the conventional cell.", "The remaining notes are on the crystal's structure and ground state.", "A partly filled 5f shell has several states in r²SCAN, and a calculation can end in one that is up to 0.1 eV per atom above the lowest, with another gap and another ranking of the magnetic orders.", "The ground state's moments on neptunium are the spins alone, without the orbital moments that spin–orbit coupling brings. The real moments on neptunium, and their order, may be quite different, or they may vanish.", "r²SCAN puts the filled 5f levels of neptunium too high and the empty ones too low, so the real gap may be much wider than r²SCAN's, as it was by 1.5 to 2 eV in our tests of three dioxides.", "With spin–orbit coupling a gap in r²SCAN+rVV10 is usually too narrow, so it needn't be nearer the real one than the gap without.", "r²SCAN+rVV10 can choose the wrong magnetic order, or give one to a crystal that really has none."], "caution": "Some of these results are doubtful; see the notes after them.", "values": {"refractive_index_at_long_wavelengths": 1.7, "electronic_permittivity": 2.9, "refractive_index_at_589_nm": 1.73, "refractive_index_at_589_nm_by_polarisation": {"along c": 1.72, "perpendicular to the bc plane": 1.73, "along b": 1.75}, "birefringence_at_long_wavelengths": 0.029, "birefringence_at_589_nm": 0.033, "abbe_number": 35, "onset_of_direct_absorption_at_1_per_μm_eV": 4.47, "onset_above_band_gap_eV": 0.8, "onset_of_direct_absorption_at_10_per_μm_eV": 4.85, "direct_absorption_at_589_nm_per_μm": 0, "efficiency_of_an_ideal_solar_cell_0.5_μm_thick_by_direct_absorption_percent": 0.1}, "structure": {"cell": {"a": 7.325, "b": 8.153, "c": 12.361, "beta": 121.83}, "sites": [["K", "4e", 0.2028, 0.0893, 0.7417], ["Tl", "2a", 0, 0, 0], ["Np", "2d", 0.5, 0, 0.5], ["Cl", "4e", 0.1359, 0.1695, 0.4394], ["Cl", "4e", 0.2625, 0.7158, 0.4159], ["Cl", "4e", 0.4202, 0.0761, 0.2631]], "relaxed_in": "r²SCAN+rVV10", "starting_structure": "a calculated one from the Alexandria database"}, "ground_state": {"method": "r²SCAN+rVV10", "program": "dft", "energy_above_hull_meV_per_atom": 60, "magnetic_order": "ferromagnetic", "kind_of_order_is_decided_in_this_method": false}, "notes_on_the_results": {"notes": ["Every transition is moved up by 1.84 eV, which makes the least direct gap 3.73 eV, as in HSE06. The band gap in HSE06 is 3.67 eV, and without phonons nothing is absorbed between the two.", "The transition across r²SCAN+rVV10's least direct gap, at the zone-boundary point k = (0, 0.5, 0.5), is forbidden or nearly so: its Kane energy 2|p|²/m is under 0.01 eV. The first transition at that point whose mean Kane energy is 1 eV or more lies 3.04 eV higher.", "Direct absorption that is under 1 per μm, but can still matter in a thick piece, begins at the least direct gap of 3.73 eV.", "Some polarisation reaches 1 per μm at 3.90 eV, but from 3.94 to 4.39 eV none does, and only at 4.64 eV do they all. The first polarisation lies along b and the last at 18° from c, 90° apart. In between, the strongest absorption falls back to 0.00 per μm, at 4.28 eV.", "Up to 11 eV, the mean ε₂, smoothed by 0.1 eV, has peaks of 1.1 at 5.1 eV, 2.3 at 7.4 eV and 4.7 at 8.4 eV.", "A weaker band lies below the main absorption, and the onset at 1 per μm may be either's.", "The remaining notes are on the crystal's structure and ground state.", "The magnetic order is undecided, since the lowest states are too close to rank with confidence. The spins lie 7.3 Å or more apart and hardly couple, so they would be paramagnetic at all but the lowest temperatures."]}, "run_times": {"this_property": ["HSE06 single point with band energies (20 atoms, 12 k-points, bands at 7 k-points, spin-polarised): 15 min on 16 vCPUs (Intel Xeon).", "HSE06 single point with band energies (20 atoms, 12 k-points, bands at 7 k-points, spin-polarised): 10 min on 32 vCPUs (Intel Xeon).", "PBEsol+U single point, 3 runs (20 atoms, 4 k-points, spin-polarised): 27 s to 3.2 min each on 4 vCPUs (Intel Xeon), summing to 4.7 min.", "PBEsol+U search for the lowest filling of the orbitals (20 atoms, 4 k-points, spin-polarised, light settings): 7.1 min on 4 vCPUs (Intel Xeon).", "r²SCAN+rVV10 single point with independent-particle optics, 2 runs (20 atoms, 72 k-points, spin-polarised): 5.2 min (1 k-point for the optics, 63 empty bands) and 42 min (133 empty bands, k·p interpolation between the k-points) on 16 vCPUs (Intel Xeon).", "Together these used 23 vCPU-hours."]}}